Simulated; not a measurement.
{"material": "amorphous Ga₀.₈La₀.₂O₀.₉₁N₀.₃₉ on GaN", "family": "amorphous insulators on GaN and silicon carbide", "design": {"channel": "GaN", "host": "Ga", "guest": "La", "share": 0.2, "nitrogen": 0.3}, "what": "one periodic stack of amorphous Ga₀.₈La₀.₂O₀.₉₁N₀.₃₉ and GaN(0001), with two interfaces", "formula": "Ga164La11H18N143O57", "method": "Quenched from the melt with the learned potential PET-MAD, and partly relaxed in r²SCAN with the channel's inner planes held. The barriers use this stack's line-up, HSE06 edges for the channel, and dielectric-dependent PBE0 edges for the vibrating glass. The channel is two mirrored halves, whose backs are capped with hydrogen and face each other across a gap.", "check_against_measurements": {"summary": "Barriers for holes were compared with 18 photoemission values from three groups, mostly of simple oxides on GaN. A change of insulator within one group's values was 0.63 eV off, against 1.03 eV for predicting no change, but among the metal oxides alone it was hardly better than predicting no change. Barriers for electrons failed the same check (1.6 eV off, no better than no change), and oxynitrides, the interface's own dipole and the other properties are unchecked.", "properties": {"barrier for holes": {"bar": "missed, with an error in a change of 0.63 eV, where 0.5 was allowed and predicting no change gives 1.03", "least_change_taken_as_resolved": "0.65 eV"}}, "failed": {"barrier for electrons": "an error in a change of 1.63 eV, against a bar of 0.50 and 1.60 for predicting no change"}}, "known_limit": "Against 12 measured cases on GaN and SiC, ten of this method's conduction edges were within about 0.8 eV, as often high as low. MgO's was about 3 eV too low, and that of an oxide of Al and Ti 1.5 eV too high. So a change in the barrier for electrons between insulators was no better than predicting none.", "caveats": ["By our own rule, a cell is partly crystallised if its cations' strongest Bragg peak is over half a perfect crystal's. Glassy ones have 0.15 to 0.4 of it, and some lie between.", "The hybrid's gaps of these glasses can miss those of real films by about 2 eV either way. Silica's is 9.9 eV against a measured 8.9 (Afanas'ev and Stesmans, 2000), and MgO's barriers on GaN are 2.3 eV for holes and 0.1 for electrons, against a measured 1.2 and 2.8 (Supardan and colleagues, 2019)."], "against_photoemission": "This very pair wasn't compared. In the check's Ga₂O₃ on GaN, the insulator's conduction edge over the channel's valence edge is 0.38 eV below one group's measured value, and the barrier for holes is within 0.1 eV of one group's measured value. Nitrogen moves the valence edge, and this design may miss by another amount.", "quench_ps": 13.8, "partly_crystallised": false, "strongest_bragg_peak_of_the_cations": 0.156, "barriers_ev": {"electrons": 0.638, "holes": -0.19}, "r2scan_gap_at_one_k_point_ev": 1.538, "largest_force_left_ev_angstrom": 0.093, "structure_from_learned_potential": {"lattice_angstrom": [[9.567, 5.524, 0.0], [-9.567, 5.524, 0.0], [0.0, 0.0, 48.384]], "sites_fractional": [["Ga", 0.0112, 0.5122, 0.5802], ["Ga", 0.1737, 0.844, 0.5796], ["Ga", 0.9987, 1.0, 0.579], ["Ga", 0.1696, 0.3369, 0.579], ["Ga", 0.3408, 0.6758, 0.5796], ["Ga", 0.3362, 0.1709, 0.579], ["Ga", 0.5038, 0.5061, 0.5816], ["Ga", 0.6688, 0.8428, 0.5758], ["Ga", 0.4995, 0.0053, 0.5784], ["Ga", 0.672, 0.3389, 0.5808], ["Ga", 0.8371, 0.6714, 0.5807], ["Ga", 0.8374, 0.1736, 0.5787], ["N", 0.1747, 0.6771, 0.5667], ["N", 0.3345, 0.007, 0.5654], ["N", 0.1671, 0.1683, 0.5668], ["N", 0.337, 0.504, 0.5673], ["N", 0.501, 0.8389, 0.5647], ["N", 0.505, 0.3397, 0.5677], ["N", 0.6694, 0.6709, 0.5671], ["N", 0.8389, 0.0085, 0.5649], ["N", 0.6711, 0.1742, 0.5662], ["N", 0.8391, 0.5059, 0.5672], ["N", 0.0024, 0.8362, 0.5667], ["N", 0.006, 0.3418, 0.5667], ["Ga", 0.1677, 0.668, 0.5263], ["Ga", 0.3332, 0.0005, 0.5256], ["Ga", 0.1666, 0.1666, 0.5261], ["Ga", 0.3343, 0.5007, 0.5265], ["Ga", 0.4993, 0.8338, 0.5252], ["Ga", 0.5012, 0.3344, 0.5267], ["Ga", 0.667, 0.6662, 0.5264], ["Ga", 0.8346, 0.0017, 0.5252], ["Ga", 0.6673, 0.1679, 0.5261], ["Ga", 0.8341, 0.5006, 0.5267], ["Ga", 0.0001, 0.8333, 0.5262], ["Ga", 0.0007, 0.3346, 0.5262], ["N", 0.0, 0.5, 0.513], ["N", 0.1667, 0.8333, 0.513], ["N", 0.0, 0.0, 0.513], ["N", 0.1667, 0.3333, 0.513], ["N", 0.3333, 0.6667, 0.513], ["N", 0.3333, 0.1667, 0.513], ["N", 0.5, 0.5, 0.513], ["N", 0.6667, 0.8333, 0.513], ["N", 0.5, 0.0, 0.513], ["N", 0.6667, 0.3333, 0.513], ["N", 0.8333, 0.6667, 0.513], ["N", 0.8333, 0.1667, 0.513], ["Ga", 0.0, 0.5, 0.4725], ["Ga", 0.1667, 0.8333, 0.4725], ["Ga", 0.0, 0.0, 0.4725], ["Ga", 0.1667, 0.3333, 0.4725], ["Ga", 0.3333, 0.6667, 0.4725], ["Ga", 0.3333, 0.1667, 0.4725], ["Ga", 0.5, 0.5, 0.4725], ["Ga", 0.6667, 0.8333, 0.4725], ["Ga", 0.5, 0.0, 0.4725], ["Ga", 0.6667, 0.3333, 0.4725], ["Ga", 0.8333, 0.6667, 0.4725], ["Ga", 0.8333, 0.1667, 0.4725], ["N", 0.1667, 0.6667, 0.4593], ["N", 0.3333, 1.0, 0.4593], ["N", 0.1667, 0.1667, 0.4593], ["N", 0.3333, 0.5, 0.4593], ["N", 0.5, 0.8333, 0.4593], ["N", 0.5, 0.3333, 0.4593], ["N", 0.6667, 0.6667, 0.4593], ["N", 0.8333, 1.0, 0.4593], ["N", 0.6667, 0.1667, 0.4593], ["N", 0.8333, 0.5, 0.4593], ["N", 0.0, 0.8333, 0.4593], ["N", 1.0, 0.3333, 0.4593], ["Ga", 0.1667, 0.6667, 0.4189], ["Ga", 0.3333, 1.0, 0.4189], ["Ga", 0.1667, 0.1667, 0.4189], ["Ga", 0.3333, 0.5, 0.4189], ["Ga", 0.5, 0.8333, 0.4189], ["Ga", 0.5, 0.3333, 0.4189], ["Ga", 0.6667, 0.6667, 0.4189], ["Ga", 0.8333, 1.0, 0.4189], ["Ga", 0.6667, 0.1667, 0.4189], ["Ga", 0.8333, 0.5, 0.4189], ["Ga", 0.0, 0.8333, 0.4189], ["Ga", 1.0, 0.3333, 0.4189], ["N", 0.0, 0.5, 0.4056], ["N", 0.1667, 0.8333, 0.4056], ["N", 0.0, 0.0, 0.4056], ["N", 0.1667, 0.3333, 0.4056], ["N", 0.3333, 0.6667, 0.4056], ["N", 0.3333, 0.1667, 0.4056], ["N", 0.5, 0.5, 0.4056], ["N", 0.6667, 0.8333, 0.4056], ["N", 0.5, 0.0, 0.4056], ["N", 0.6667, 0.3333, 0.4056], ["N", 0.8333, 0.6667, 0.4056], ["N", 0.8333, 0.1667, 0.4056], ["Ga", 0.0, 0.5, 0.3652], ["Ga", 0.1667, 0.8333, 0.3652], ["Ga", 0.0, 0.0, 0.3652], ["Ga", 0.1667, 0.3333, 0.3652], ["Ga", 0.3333, 0.6667, 0.3652], ["Ga", 0.3333, 0.1667, 0.3652], ["Ga", 0.5, 0.5, 0.3652], ["Ga", 0.6667, 0.8333, 0.3652], ["Ga", 0.5, 0.0, 0.3652], ["Ga", 0.6667, 0.3333, 0.3652], ["Ga", 0.8333, 0.6667, 0.3652], ["Ga", 0.8333, 0.1667, 0.3652], ["N", 0.1667, 0.6667, 0.352], ["N", 0.3333, 1.0, 0.352], ["N", 0.1667, 0.1667, 0.352], ["N", 0.3333, 0.5, 0.352], ["N", 0.5, 0.8333, 0.352], ["N", 0.5, 0.3333, 0.352], ["N", 0.6667, 0.6667, 0.352], ["N", 0.8333, 1.0, 0.352], ["N", 0.6667, 0.1667, 0.352], ["N", 0.8333, 0.5, 0.352], ["N", 0.0, 0.8333, 0.352], ["N", 1.0, 0.3333, 0.352], ["H", 0.3333, 1.0, 0.3309], ["H", 0.1667, 0.1667, 0.3309], ["H", 0.3333, 0.5, 0.3309], ["H", 0.5, 0.8333, 0.3309], ["H", 0.6667, 0.6667, 0.3309], ["H", 0.6667, 0.1667, 0.3309], ["H", 0.8333, 0.5, 0.3309], ["H", 0.0, 0.8333, 0.3309], ["H", 1.0, 0.3333, 0.3309], ["Ga", 0.9968, 0.4944, 0.9978], ["Ga", 0.1656, 0.8297, 0.001], ["Ga", 0.9994, 0.9951, 0.9995], ["Ga", 0.1665, 0.3292, 0.0011], ["Ga", 0.3337, 0.6666, 0.9969], ["Ga", 0.3339, 0.1637, 0.0019], ["Ga", 0.498, 0.4975, 0.0025], ["Ga", 0.6643, 0.8253, 1.0], ["Ga", 0.4973, 0.9945, 0.0001], ["Ga", 0.666, 0.3288, 0.0029], ["Ga", 0.8306, 0.6601, 0.9995], ["Ga", 0.8286, 0.1584, 0.0016], ["N", 0.1645, 0.6606, 0.0118], ["N", 0.3326, 0.9964, 0.0135], ["N", 0.1651, 0.1615, 0.0135], ["N", 0.3303, 0.4999, 0.0127], ["N", 0.4993, 0.8294, 0.0128], ["N", 0.499, 0.3303, 0.0146], ["N", 0.6668, 0.6621, 0.0139], ["N", 0.8327, 0.993, 0.0134], ["N", 0.6628, 0.16, 0.0141], ["N", 0.8339, 0.496, 0.0132], ["N", 0.9982, 0.8291, 0.013], ["N", 0.9981, 0.3292, 0.0129], ["Ga", 0.1666, 0.6652, 0.0529], ["Ga", 0.3336, 0.9994, 0.054], ["Ga", 0.166, 0.1657, 0.0539], ["Ga", 0.3327, 0.5009, 0.0535], ["Ga", 0.4998, 0.8325, 0.0533], ["Ga", 0.4999, 0.3331, 0.0546], ["Ga", 0.6676, 0.6668, 0.054], ["Ga", 0.8334, 0.9987, 0.0537], ["Ga", 0.666, 0.1652, 0.0543], ["Ga", 0.8345, 0.5003, 0.0537], ["Ga", 0.9997, 0.833, 0.0535], ["Ga", 0.9997, 0.3335, 0.0535], ["N", 0.0, 0.5, 0.0669], ["N", 0.1667, 0.8333, 0.0669], ["N", 0.0, 0.0, 0.0669], ["N", 0.1667, 0.3333, 0.0669], ["N", 0.3333, 0.6667, 0.0669], ["N", 0.3333, 0.1667, 0.0669], ["N", 0.5, 0.5, 0.0669], ["N", 0.6667, 0.8333, 0.0669], ["N", 0.5, 0.0, 0.0669], ["N", 0.6667, 0.3333, 0.0669], ["N", 0.8333, 0.6667, 0.0669], ["N", 0.8333, 0.1667, 0.0669], ["Ga", 0.0, 0.5, 0.1074], ["Ga", 0.1667, 0.8333, 0.1074], ["Ga", 0.0, 0.0, 0.1074], ["Ga", 0.1667, 0.3333, 0.1074], ["Ga", 0.3333, 0.6667, 0.1074], ["Ga", 0.3333, 0.1667, 0.1074], ["Ga", 0.5, 0.5, 0.1074], ["Ga", 0.6667, 0.8333, 0.1074], ["Ga", 0.5, 0.0, 0.1074], ["Ga", 0.6667, 0.3333, 0.1074], ["Ga", 0.8333, 0.6667, 0.1074], ["Ga", 0.8333, 0.1667, 0.1074], ["N", 0.1667, 0.6667, 0.1206], ["N", 0.3333, 1.0, 0.1206], ["N", 0.1667, 0.1667, 0.1206], ["N", 0.3333, 0.5, 0.1206], ["N", 0.5, 0.8333, 0.1206], ["N", 0.5, 0.3333, 0.1206], ["N", 0.6667, 0.6667, 0.1206], ["N", 0.8333, 1.0, 0.1206], ["N", 0.6667, 0.1667, 0.1206], ["N", 0.8333, 0.5, 0.1206], ["N", 0.0, 0.8333, 0.1206], ["N", 1.0, 0.3333, 0.1206], ["Ga", 0.1667, 0.6667, 0.161], ["Ga", 0.3333, 1.0, 0.161], ["Ga", 0.1667, 0.1667, 0.161], ["Ga", 0.3333, 0.5, 0.161], ["Ga", 0.5, 0.8333, 0.161], ["Ga", 0.5, 0.3333, 0.161], ["Ga", 0.6667, 0.6667, 0.161], ["Ga", 0.8333, 1.0, 0.161], ["Ga", 0.6667, 0.1667, 0.161], ["Ga", 0.8333, 0.5, 0.161], ["Ga", 0.0, 0.8333, 0.161], ["Ga", 1.0, 0.3333, 0.161], ["N", 0.0, 0.5, 0.1743], ["N", 0.1667, 0.8333, 0.1743], ["N", 0.0, 0.0, 0.1743], ["N", 0.1667, 0.3333, 0.1743], ["N", 0.3333, 0.6667, 0.1743], ["N", 0.3333, 0.1667, 0.1743], ["N", 0.5, 0.5, 0.1743], ["N", 0.6667, 0.8333, 0.1743], ["N", 0.5, 0.0, 0.1743], ["N", 0.6667, 0.3333, 0.1743], ["N", 0.8333, 0.6667, 0.1743], ["N", 0.8333, 0.1667, 0.1743], ["Ga", 0.0, 0.5, 0.2147], ["Ga", 0.1667, 0.8333, 0.2147], ["Ga", 0.0, 0.0, 0.2147], ["Ga", 0.1667, 0.3333, 0.2147], ["Ga", 0.3333, 0.6667, 0.2147], ["Ga", 0.3333, 0.1667, 0.2147], ["Ga", 0.5, 0.5, 0.2147], ["Ga", 0.6667, 0.8333, 0.2147], ["Ga", 0.5, 0.0, 0.2147], ["Ga", 0.6667, 0.3333, 0.2147], ["Ga", 0.8333, 0.6667, 0.2147], ["Ga", 0.8333, 0.1667, 0.2147], ["N", 0.1667, 0.6667, 0.2279], ["N", 0.3333, 1.0, 0.2279], ["N", 0.1667, 0.1667, 0.2279], ["N", 0.3333, 0.5, 0.2279], ["N", 0.5, 0.8333, 0.2279], ["N", 0.5, 0.3333, 0.2279], ["N", 0.6667, 0.6667, 0.2279], ["N", 0.8333, 1.0, 0.2279], ["N", 0.6667, 0.1667, 0.2279], ["N", 0.8333, 0.5, 0.2279], ["N", 0.0, 0.8333, 0.2279], ["N", 1.0, 0.3333, 0.2279], ["H", 0.3333, 1.0, 0.249], ["H", 0.1667, 0.1667, 0.249], ["H", 0.3333, 0.5, 0.249], ["H", 0.5, 0.8333, 0.249], ["H", 0.6667, 0.6667, 0.249], ["H", 0.6667, 0.1667, 0.249], ["H", 0.8333, 0.5, 0.249], ["H", 0.0, 0.8333, 0.249], ["H", 1.0, 0.3333, 0.249], ["O", 0.4653, 0.7005, 0.722], ["O", 0.4751, 0.0627, 0.7461], ["O", 0.9093, 0.1418, 0.7707], ["N", 0.7185, 0.6654, 0.7259], ["La", 0.1545, 0.0566, 0.8149], ["N", 0.0239, 0.5326, 0.62], ["Ga", 0.7972, 0.9988, 0.7967], ["O", 0.9851, 0.977, 0.8765], ["N", 0.6898, 0.2253, 0.9114], ["O", 0.8571, 0.5757, 0.8655], ["N", 0.6625, 0.5589, 0.8209], ["Ga", 0.7962, 0.9146, 0.8788], ["O", 0.3329, 0.1704, 0.618], ["O", 0.3643, 0.8432, 0.7883], ["O", 0.9981, 0.2532, 0.9135], ["O", 0.9823, 0.7462, 0.9133], ["O", 0.4749, 0.4002, 0.8618], ["La", 0.5324, 0.6307, 0.9271], ["La", 0.8395, 0.4997, 0.9212], ["Ga", 0.6248, 0.0772, 0.8422], ["O", 0.1863, 0.0331, 0.7666], ["Ga", 0.8632, 0.3606, 0.6317], ["O", 0.2507, 0.0767, 0.8601], ["O", 0.3168, 0.5797, 0.6655], ["N", 0.6533, 0.7578, 0.6602], ["N", 0.407, 0.6142, 0.8292], ["O", 0.4734, 0.9784, 0.863], ["N", 0.6736, 0.0784, 0.8033], ["O", 0.1466, 0.3026, 0.9623], ["Ga", 0.1717, 0.1586, 0.9464], ["Ga", 0.1947, 0.6043, 0.6429], ["O", 0.8257, 0.4261, 0.7844], ["Ga", 0.612, 0.7256, 0.7491], ["N", 0.1703, 0.667, 0.8448], ["Ga", 0.0189, 0.7067, 0.634], ["Ga", 0.0279, 0.0079, 0.6926], ["O", 0.2466, 0.1842, 0.912], ["Ga", 0.0028, 0.8194, 0.9475], ["O", 0.0782, 0.4858, 0.7181], ["O", 0.0394, 0.689, 0.7591], ["Ga", 0.8225, 0.9818, 0.9487], ["Ga", 0.997, 0.1611, 0.6313], ["O", 0.0068, 0.4692, 0.8888], ["O", 0.89, 0.3326, 0.6681], ["Ga", 0.8011, 0.1565, 0.8987], ["O", 0.3389, 0.187, 0.9631], ["Ga", 0.9863, 0.3035, 0.95], ["N", 0.8151, 0.144, 0.9621], ["Ga", 0.1491, 0.1461, 0.8798], ["O", 0.8216, 0.4738, 0.7196], ["Ga", 0.3355, 0.3275, 0.6338], ["N", 0.1486, 0.3031, 0.861], ["Ga", 0.3397, 0.39, 0.7773], ["O", 0.1783, 0.8645, 0.6185], ["La", 0.4995, 0.9196, 0.7062], ["O", 0.7079, 0.5316, 0.6746], ["Ga", 0.734, 0.715, 0.6886], ["La", 0.3892, 0.7501, 0.8745], ["O", 0.4913, 0.5629, 0.7712], ["O", 0.3523, 0.6965, 0.9591], ["La", 0.8675, 0.6735, 0.7912], ["N", 0.5, 0.4987, 0.6223], ["Ga", 0.3651, 0.1993, 0.6901], ["O", 0.9819, 0.4624, 0.9591], ["Ga", 0.2901, 0.0089, 0.7394], ["O", 0.9502, 0.0185, 0.7265], ["Ga", 0.6573, 0.4756, 0.7138], ["Ga", 0.8954, 0.3727, 0.706], ["O", 0.6475, 0.3098, 0.9644], ["O", 0.1146, 0.6923, 0.6649], ["O", 0.8508, 0.6582, 0.9618], ["Ga", 0.3232, 0.8353, 0.9445], ["La", 0.0017, 0.39, 0.7654], ["O", 0.7601, 0.9769, 0.9131], ["Ga", 0.3336, 0.4214, 0.8423], ["O", 0.3099, 0.3081, 0.6706], ["O", 0.6322, 0.9327, 0.7469], ["N", 0.4952, 0.0116, 0.6163], ["N", 0.7893, 0.0874, 0.862], ["Ga", 0.6522, 0.0181, 0.6295], ["O", 0.6723, 0.8685, 0.6134], ["Ga", 0.5349, 0.9909, 0.7751], ["La", 0.4776, 0.1985, 0.8841], ["Ga", 0.6542, 0.1534, 0.9473], ["O", 0.9339, 0.3553, 0.829], ["O", 0.1718, 0.8399, 0.9623], ["O", 0.4965, 0.4882, 0.9646], ["Ga", 0.8005, 0.8301, 0.6336], ["O", 0.2047, 0.5772, 0.7804], ["La", 0.0932, 0.8224, 0.8721], ["Ga", 0.1362, 0.4094, 0.893], ["O", 0.9672, 0.99, 0.6182], ["Ga", 0.819, 0.0664, 0.7389], ["O", 0.7027, 0.3707, 0.6204], ["O", 0.4887, 0.9996, 0.9608], ["Ga", 0.3586, 0.0267, 0.6347], ["N", 0.0016, 0.9904, 0.9577], ["O", 0.5792, 0.419, 0.9168], ["O", 0.6775, 0.8162, 0.9619], ["Ga", 0.5687, 0.6545, 0.8072], ["O", 0.3961, 0.0699, 0.6717], ["N", 0.7992, 0.1832, 0.7151], ["Ga", 0.1311, 0.1364, 0.7436], ["O", 0.9589, 0.0831, 0.8187], ["N", 0.351, 0.3139, 0.8106], ["O", 0.9332, 0.8294, 0.6791], ["Ga", 0.5062, 0.3396, 0.9502], ["Ga", 0.9878, 0.5158, 0.853], ["O", 0.3155, 0.5413, 0.9018], ["O", 0.1663, 0.3099, 0.6186], ["Ga", 0.7529, 0.2928, 0.8105], ["Ga", 0.8291, 0.1443, 0.6794], ["O", 0.3022, 0.8416, 0.9076], ["La", 0.3077, 0.4779, 0.7095], ["O", 0.3518, 0.6753, 0.618], ["N", 0.2022, 0.3248, 0.7507], ["N", 0.6642, 0.7239, 0.8802], ["Ga", 0.6966, 0.6012, 0.8592], ["O", 0.022, 0.8243, 0.8223], ["O", 0.2627, 0.8287, 0.7281], ["N", 0.2043, 0.0741, 0.7115], ["O", 0.6572, 0.0169, 0.6673], ["N", 0.8409, 0.6844, 0.6212], ["Ga", 0.6769, 0.5162, 0.6368], ["Ga", 0.5334, 0.3635, 0.826], ["Ga", 0.2748, 0.6592, 0.8149], ["La", 0.0206, 0.6976, 0.7103], ["N", 0.8409, 0.1817, 0.619], ["O", 0.9795, 0.1186, 0.6693], ["N", 0.7156, 0.8072, 0.786], ["Ga", 0.9623, 0.2103, 0.8439], ["Ga", 0.2217, 0.7377, 0.7634], ["O", 0.4777, 0.3389, 0.715], ["Ga", 0.4802, 0.6502, 0.6417], ["N", 0.6133, 0.2536, 0.8369]]}, "structure_after_r2scan": {"lattice_angstrom": [[9.567, 5.524, 0.0], [-9.567, 5.524, 0.0], [0.0, 0.0, 48.384]], "sites_fractional": [["Ga", 0.0094, 0.5099, 0.5802], ["Ga", 0.1723, 0.8419, 0.5799], ["Ga", 0.9977, 0.9981, 0.5793], ["Ga", 0.1678, 0.3348, 0.5793], ["Ga", 0.3393, 0.6738, 0.5798], ["Ga", 0.3347, 0.1689, 0.5794], ["Ga", 0.5017, 0.5035, 0.5819], ["Ga", 0.6676, 0.8407, 0.576], ["Ga", 0.4975, 0.0032, 0.5789], ["Ga", 0.6702, 0.337, 0.5808], ["Ga", 0.8355, 0.669, 0.5809], ["Ga", 0.8356, 0.1708, 0.5789], ["N", 0.1735, 0.6754, 0.5667], ["N", 0.333, 0.0053, 0.5654], ["N", 0.166, 0.1666, 0.5668], ["N", 0.3353, 0.502, 0.5674], ["N", 0.4998, 0.8373, 0.5648], ["N", 0.5034, 0.3376, 0.5677], ["N", 0.6679, 0.6689, 0.5672], ["N", 0.838, 0.0065, 0.5649], ["N", 0.6694, 0.1722, 0.5663], ["N", 0.8375, 0.5039, 0.567], ["N", 0.0012, 0.8344, 0.5668], ["N", 0.0045, 0.3396, 0.5667], ["Ga", 0.1677, 0.6679, 0.5264], ["Ga", 0.3331, 0.0004, 0.5258], ["Ga", 0.1664, 0.1663, 0.5263], ["Ga", 0.334, 0.5004, 0.5267], ["Ga", 0.4992, 0.8337, 0.5254], ["Ga", 0.501, 0.3342, 0.5268], ["Ga", 0.6668, 0.666, 0.5265], ["Ga", 0.8346, 0.0015, 0.5253], ["Ga", 0.6671, 0.1677, 0.5263], ["Ga", 0.8339, 0.5004, 0.5267], ["Ga", 0.0, 0.8331, 0.5264], ["Ga", 0.0007, 0.3344, 0.5263], ["N", 0.0, 0.5, 0.513], ["N", 0.1667, 0.8333, 0.513], ["N", 0.0, 0.0, 0.513], ["N", 0.1667, 0.3333, 0.513], ["N", 0.3333, 0.6667, 0.513], ["N", 0.3333, 0.1667, 0.513], ["N", 0.5, 0.5, 0.513], ["N", 0.6667, 0.8333, 0.513], ["N", 0.5, 0.0, 0.513], ["N", 0.6667, 0.3333, 0.513], ["N", 0.8333, 0.6667, 0.513], ["N", 0.8333, 0.1667, 0.513], ["Ga", 0.0, 0.5, 0.4725], ["Ga", 0.1667, 0.8333, 0.4725], ["Ga", 0.0, 0.0, 0.4725], ["Ga", 0.1667, 0.3333, 0.4725], ["Ga", 0.3333, 0.6667, 0.4725], ["Ga", 0.3333, 0.1667, 0.4725], ["Ga", 0.5, 0.5, 0.4725], ["Ga", 0.6667, 0.8333, 0.4725], ["Ga", 0.5, 0.0, 0.4725], ["Ga", 0.6667, 0.3333, 0.4725], ["Ga", 0.8333, 0.6667, 0.4725], ["Ga", 0.8333, 0.1667, 0.4725], ["N", 0.1667, 0.6667, 0.4593], ["N", 0.3333, 1.0, 0.4593], ["N", 0.1667, 0.1667, 0.4593], ["N", 0.3333, 0.5, 0.4593], ["N", 0.5, 0.8333, 0.4593], ["N", 0.5, 0.3333, 0.4593], ["N", 0.6667, 0.6667, 0.4593], ["N", 0.8333, 1.0, 0.4593], ["N", 0.6667, 0.1667, 0.4593], ["N", 0.8333, 0.5, 0.4593], ["N", 0.0, 0.8333, 0.4593], ["N", 1.0, 0.3333, 0.4593], ["Ga", 0.1667, 0.6667, 0.4189], ["Ga", 0.3333, 1.0, 0.4189], ["Ga", 0.1667, 0.1667, 0.4189], ["Ga", 0.3333, 0.5, 0.4189], ["Ga", 0.5, 0.8333, 0.4189], ["Ga", 0.5, 0.3333, 0.4189], ["Ga", 0.6667, 0.6667, 0.4189], ["Ga", 0.8333, 1.0, 0.4189], ["Ga", 0.6667, 0.1667, 0.4189], ["Ga", 0.8333, 0.5, 0.4189], ["Ga", 0.0, 0.8333, 0.4189], ["Ga", 1.0, 0.3333, 0.4189], ["N", 0.0, 0.5, 0.4056], ["N", 0.1667, 0.8333, 0.4056], ["N", 0.0, 0.0, 0.4056], ["N", 0.1667, 0.3333, 0.4056], ["N", 0.3333, 0.6667, 0.4056], ["N", 0.3333, 0.1667, 0.4056], ["N", 0.5, 0.5, 0.4056], ["N", 0.6667, 0.8333, 0.4056], ["N", 0.5, 0.0, 0.4056], ["N", 0.6667, 0.3333, 0.4056], ["N", 0.8333, 0.6667, 0.4056], ["N", 0.8333, 0.1667, 0.4056], ["Ga", 0.0, 0.5, 0.3652], ["Ga", 0.1667, 0.8333, 0.3652], ["Ga", 0.0, 0.0, 0.3652], ["Ga", 0.1667, 0.3333, 0.3652], ["Ga", 0.3333, 0.6667, 0.3652], ["Ga", 0.3333, 0.1667, 0.3652], ["Ga", 0.5, 0.5, 0.3652], ["Ga", 0.6667, 0.8333, 0.3652], ["Ga", 0.5, 0.0, 0.3652], ["Ga", 0.6667, 0.3333, 0.3652], ["Ga", 0.8333, 0.6667, 0.3652], ["Ga", 0.8333, 0.1667, 0.3652], ["N", 0.1667, 0.6667, 0.352], ["N", 0.3333, 1.0, 0.352], ["N", 0.1667, 0.1667, 0.352], ["N", 0.3333, 0.5, 0.352], ["N", 0.5, 0.8333, 0.352], ["N", 0.5, 0.3333, 0.352], ["N", 0.6667, 0.6667, 0.352], ["N", 0.8333, 1.0, 0.352], ["N", 0.6667, 0.1667, 0.352], ["N", 0.8333, 0.5, 0.352], ["N", 0.0, 0.8333, 0.352], ["N", 1.0, 0.3333, 0.352], ["H", 0.3333, 1.0, 0.3309], ["H", 0.1667, 0.1667, 0.3309], ["H", 0.3333, 0.5, 0.3309], ["H", 0.5, 0.8333, 0.3309], ["H", 0.6667, 0.6667, 0.3309], ["H", 0.6667, 0.1667, 0.3309], ["H", 0.8333, 0.5, 0.3309], ["H", 0.0, 0.8333, 0.3309], ["H", 1.0, 0.3333, 0.3309], ["Ga", 0.9961, 0.4947, 0.9977], ["Ga", 0.1649, 0.8301, 0.0009], ["Ga", 0.9988, 0.9953, 0.9993], ["Ga", 0.1658, 0.3294, 0.0011], ["Ga", 0.3328, 0.667, 0.9971], ["Ga", 0.3334, 0.164, 0.0016], ["Ga", 0.4979, 0.4982, 0.0023], ["Ga", 0.6637, 0.8256, 0.9996], ["Ga", 0.4972, 0.9949, 0.9999], ["Ga", 0.6652, 0.3292, 0.0027], ["Ga", 0.8304, 0.6607, 0.9994], ["Ga", 0.8284, 0.159, 0.0015], ["N", 0.1635, 0.6611, 0.012], ["N", 0.3324, 0.997, 0.0136], ["N", 0.1649, 0.1619, 0.0136], ["N", 0.33, 0.5, 0.0128], ["N", 0.4993, 0.8301, 0.0129], ["N", 0.4984, 0.3307, 0.0146], ["N", 0.6666, 0.6627, 0.0139], ["N", 0.8323, 0.9933, 0.0134], ["N", 0.6625, 0.1606, 0.0142], ["N", 0.8333, 0.4961, 0.0133], ["N", 0.998, 0.8298, 0.0132], ["N", 0.9978, 0.3298, 0.0131], ["Ga", 0.1663, 0.6652, 0.0527], ["Ga", 0.3336, 0.9995, 0.0538], ["Ga", 0.1659, 0.1657, 0.0538], ["Ga", 0.3326, 0.5009, 0.0533], ["Ga", 0.4999, 0.8327, 0.0531], ["Ga", 0.4998, 0.3331, 0.0544], ["Ga", 0.6676, 0.6669, 0.0538], ["Ga", 0.8333, 0.9987, 0.0535], ["Ga", 0.6658, 0.1653, 0.0541], ["Ga", 0.8344, 0.5003, 0.0535], ["Ga", 0.9996, 0.8331, 0.0534], ["Ga", 0.9997, 0.3337, 0.0534], ["N", 0.0, 0.5, 0.0669], ["N", 0.1667, 0.8333, 0.0669], ["N", 0.0, 0.0, 0.0669], ["N", 0.1667, 0.3333, 0.0669], ["N", 0.3333, 0.6667, 0.0669], ["N", 0.3333, 0.1667, 0.0669], ["N", 0.5, 0.5, 0.0669], ["N", 0.6667, 0.8333, 0.0669], ["N", 0.5, 0.0, 0.0669], ["N", 0.6667, 0.3333, 0.0669], ["N", 0.8333, 0.6667, 0.0669], ["N", 0.8333, 0.1667, 0.0669], ["Ga", 0.0, 0.5, 0.1074], ["Ga", 0.1667, 0.8333, 0.1074], ["Ga", 0.0, 0.0, 0.1074], ["Ga", 0.1667, 0.3333, 0.1074], ["Ga", 0.3333, 0.6667, 0.1074], ["Ga", 0.3333, 0.1667, 0.1074], ["Ga", 0.5, 0.5, 0.1074], ["Ga", 0.6667, 0.8333, 0.1074], ["Ga", 0.5, 0.0, 0.1074], ["Ga", 0.6667, 0.3333, 0.1074], ["Ga", 0.8333, 0.6667, 0.1074], ["Ga", 0.8333, 0.1667, 0.1074], ["N", 0.1667, 0.6667, 0.1206], ["N", 0.3333, 1.0, 0.1206], ["N", 0.1667, 0.1667, 0.1206], ["N", 0.3333, 0.5, 0.1206], ["N", 0.5, 0.8333, 0.1206], ["N", 0.5, 0.3333, 0.1206], ["N", 0.6667, 0.6667, 0.1206], ["N", 0.8333, 1.0, 0.1206], ["N", 0.6667, 0.1667, 0.1206], ["N", 0.8333, 0.5, 0.1206], ["N", 0.0, 0.8333, 0.1206], ["N", 1.0, 0.3333, 0.1206], ["Ga", 0.1667, 0.6667, 0.161], ["Ga", 0.3333, 1.0, 0.161], ["Ga", 0.1667, 0.1667, 0.161], ["Ga", 0.3333, 0.5, 0.161], ["Ga", 0.5, 0.8333, 0.161], ["Ga", 0.5, 0.3333, 0.161], ["Ga", 0.6667, 0.6667, 0.161], ["Ga", 0.8333, 1.0, 0.161], ["Ga", 0.6667, 0.1667, 0.161], ["Ga", 0.8333, 0.5, 0.161], ["Ga", 0.0, 0.8333, 0.161], ["Ga", 1.0, 0.3333, 0.161], ["N", 0.0, 0.5, 0.1743], ["N", 0.1667, 0.8333, 0.1743], ["N", 0.0, 0.0, 0.1743], ["N", 0.1667, 0.3333, 0.1743], ["N", 0.3333, 0.6667, 0.1743], ["N", 0.3333, 0.1667, 0.1743], ["N", 0.5, 0.5, 0.1743], ["N", 0.6667, 0.8333, 0.1743], ["N", 0.5, 0.0, 0.1743], ["N", 0.6667, 0.3333, 0.1743], ["N", 0.8333, 0.6667, 0.1743], ["N", 0.8333, 0.1667, 0.1743], ["Ga", 0.0, 0.5, 0.2147], ["Ga", 0.1667, 0.8333, 0.2147], ["Ga", 0.0, 0.0, 0.2147], ["Ga", 0.1667, 0.3333, 0.2147], ["Ga", 0.3333, 0.6667, 0.2147], ["Ga", 0.3333, 0.1667, 0.2147], ["Ga", 0.5, 0.5, 0.2147], ["Ga", 0.6667, 0.8333, 0.2147], ["Ga", 0.5, 0.0, 0.2147], ["Ga", 0.6667, 0.3333, 0.2147], ["Ga", 0.8333, 0.6667, 0.2147], ["Ga", 0.8333, 0.1667, 0.2147], ["N", 0.1667, 0.6667, 0.2279], ["N", 0.3333, 1.0, 0.2279], ["N", 0.1667, 0.1667, 0.2279], ["N", 0.3333, 0.5, 0.2279], ["N", 0.5, 0.8333, 0.2279], ["N", 0.5, 0.3333, 0.2279], ["N", 0.6667, 0.6667, 0.2279], ["N", 0.8333, 1.0, 0.2279], ["N", 0.6667, 0.1667, 0.2279], ["N", 0.8333, 0.5, 0.2279], ["N", 0.0, 0.8333, 0.2279], ["N", 1.0, 0.3333, 0.2279], ["H", 0.3333, 1.0, 0.249], ["H", 0.1667, 0.1667, 0.249], ["H", 0.3333, 0.5, 0.249], ["H", 0.5, 0.8333, 0.249], ["H", 0.6667, 0.6667, 0.249], ["H", 0.6667, 0.1667, 0.249], ["H", 0.8333, 0.5, 0.249], ["H", 0.0, 0.8333, 0.249], ["H", 1.0, 0.3333, 0.249], ["O", 0.464, 0.7057, 0.7216], ["O", 0.4652, 0.0633, 0.7478], ["O", 0.9021, 0.1486, 0.7705], ["N", 0.7101, 0.6589, 0.7261], ["La", 0.1507, 0.0594, 0.8147], ["N", 0.021, 0.5282, 0.6199], ["Ga", 0.7928, 0.0017, 0.7963], ["O", 0.9818, 0.9782, 0.877], ["N", 0.6884, 0.2265, 0.9115], ["O", 0.8514, 0.5741, 0.8663], ["N", 0.6608, 0.5618, 0.8207], ["Ga", 0.7928, 0.9165, 0.8787], ["O", 0.3297, 0.1661, 0.6182], ["O", 0.3593, 0.8407, 0.7892], ["O", 0.9976, 0.2549, 0.9136], ["O", 0.9803, 0.7479, 0.9131], ["O", 0.4749, 0.4054, 0.8616], ["La", 0.5278, 0.6269, 0.9262], ["La", 0.8378, 0.5011, 0.92], ["Ga", 0.623, 0.0801, 0.8428], ["O", 0.172, 0.026, 0.7667], ["Ga", 0.8599, 0.3559, 0.6314], ["O", 0.2473, 0.0781, 0.86], ["O", 0.3122, 0.5723, 0.6651], ["N", 0.6506, 0.7501, 0.6599], ["N", 0.4054, 0.6164, 0.8295], ["O", 0.471, 0.9806, 0.8634], ["N", 0.6683, 0.0799, 0.8038], ["O", 0.1435, 0.3016, 0.9627], ["Ga", 0.1686, 0.1589, 0.946], ["Ga", 0.1919, 0.5999, 0.6428], ["O", 0.8176, 0.4279, 0.785], ["Ga", 0.6076, 0.7256, 0.749], ["N", 0.1665, 0.6646, 0.8454], ["Ga", 0.0157, 0.7008, 0.634], ["Ga", 0.0212, 0.0027, 0.693], ["O", 0.2435, 0.1869, 0.9118], ["Ga", 0.0019, 0.8206, 0.9472], ["O", 0.0709, 0.482, 0.7171], ["O", 0.0357, 0.6806, 0.7592], ["Ga", 0.8214, 0.9821, 0.9485], ["Ga", 0.9934, 0.1568, 0.6315], ["O", 0.0004, 0.466, 0.8886], ["O", 0.8831, 0.3258, 0.6677], ["Ga", 0.8011, 0.1599, 0.8984], ["O", 0.3361, 0.1879, 0.9631], ["Ga", 0.9845, 0.3039, 0.9497], ["N", 0.8141, 0.1442, 0.9623], ["Ga", 0.1454, 0.1472, 0.8796], ["O", 0.8171, 0.4684, 0.7203], ["Ga", 0.332, 0.323, 0.6342], ["N", 0.1456, 0.3047, 0.8608], ["Ga", 0.3352, 0.3899, 0.777], ["O", 0.1756, 0.86, 0.6186], ["La", 0.4983, 0.9291, 0.7074], ["O", 0.7058, 0.5255, 0.6747], ["Ga", 0.73, 0.709, 0.6888], ["La", 0.3869, 0.7515, 0.8742], ["O", 0.4843, 0.5649, 0.7711], ["O", 0.3487, 0.6959, 0.9596], ["La", 0.8642, 0.6784, 0.7906], ["N", 0.4967, 0.4931, 0.6225], ["Ga", 0.3573, 0.1942, 0.6905], ["O", 0.979, 0.4615, 0.9594], ["Ga", 0.2807, 0.0059, 0.74], ["O", 0.9414, 0.0176, 0.7264], ["Ga", 0.6525, 0.4699, 0.7141], ["Ga", 0.8871, 0.3663, 0.7052], ["O", 0.6432, 0.3075, 0.9645], ["O", 0.112, 0.6873, 0.6647], ["O", 0.8527, 0.6595, 0.9621], ["Ga", 0.3213, 0.8347, 0.9445], ["La", 0.9919, 0.3969, 0.7653], ["O", 0.7609, 0.9809, 0.9131], ["Ga", 0.331, 0.4231, 0.8421], ["O", 0.3036, 0.3031, 0.6708], ["O", 0.6257, 0.9355, 0.7479], ["N", 0.4923, 0.0081, 0.6167], ["N", 0.7877, 0.0895, 0.862], ["Ga", 0.6491, 0.0127, 0.6296], ["O", 0.672, 0.8663, 0.6134], ["Ga", 0.529, 0.9912, 0.776], ["La", 0.4763, 0.2022, 0.8834], ["Ga", 0.6534, 0.1535, 0.9471], ["O", 0.9293, 0.3562, 0.8287], ["O", 0.171, 0.8414, 0.9625], ["O", 0.497, 0.4884, 0.9647], ["Ga", 0.7984, 0.825, 0.6337], ["O", 0.2004, 0.5744, 0.7808], ["La", 0.0889, 0.823, 0.8713], ["Ga", 0.1333, 0.4106, 0.8924], ["O", 0.9653, 0.9867, 0.6182], ["Ga", 0.8122, 0.0678, 0.7391], ["O", 0.7, 0.367, 0.6201], ["O", 0.4879, 0.9989, 0.961], ["Ga", 0.3541, 0.0212, 0.6351], ["N", 0.0004, 0.9909, 0.958], ["O", 0.5763, 0.42, 0.9167], ["O", 0.6763, 0.8164, 0.9618], ["Ga", 0.5651, 0.6554, 0.8068], ["O", 0.3891, 0.0645, 0.672], ["N", 0.7852, 0.177, 0.7144], ["Ga", 0.1231, 0.135, 0.7434], ["O", 0.9543, 0.084, 0.8183], ["N", 0.3482, 0.3158, 0.8105], ["O", 0.9286, 0.8244, 0.6795], ["Ga", 0.5039, 0.339, 0.9499], ["Ga", 0.982, 0.5153, 0.8528], ["O", 0.3116, 0.5423, 0.902], ["O", 0.1631, 0.3058, 0.6186], ["Ga", 0.747, 0.2924, 0.8107], ["Ga", 0.8222, 0.1373, 0.6793], ["O", 0.2994, 0.8405, 0.9079], ["La", 0.3037, 0.4809, 0.7103], ["O", 0.3494, 0.6724, 0.618], ["N", 0.1988, 0.3236, 0.7502], ["N", 0.6601, 0.7251, 0.8808], ["Ga", 0.6901, 0.6012, 0.8591], ["O", 0.0163, 0.826, 0.8224], ["O", 0.258, 0.8276, 0.7285], ["N", 0.1968, 0.0702, 0.7119], ["O", 0.6515, 0.0072, 0.6671], ["N", 0.8383, 0.6795, 0.6213], ["Ga", 0.6737, 0.5117, 0.6371], ["Ga", 0.5317, 0.3662, 0.8255], ["Ga", 0.2715, 0.6591, 0.8152], ["La", 0.0169, 0.6909, 0.7103], ["N", 0.8379, 0.1773, 0.619], ["O", 0.9731, 0.1122, 0.6692], ["N", 0.7118, 0.8091, 0.7857], ["Ga", 0.9597, 0.2125, 0.8434], ["Ga", 0.2206, 0.736, 0.7636], ["O", 0.4743, 0.3303, 0.7151], ["Ga", 0.4763, 0.6441, 0.642], ["N", 0.6117, 0.257, 0.8378]]}, "definitions": "The barrier for holes is the channel's valence edge less the insulator's, and that for electrons is the insulator's conduction edge less the channel's. By our own rule, the glass's valence edge passes over one filled level for every 20 anions, which in oxides usually puts it 0.2 to 0.7 eV under the highest, and with nitrogen can put it further. Its conduction edge passes over up to as many empty levels that are spread over fewer than ten atoms.", "run_times": ["r²SCAN and HSE06 on the channel's crystal (4 atoms): 11 s on 16 vCPUs (Intel Xeon).", "melt, quench and vibrations of the glass with PET-MAD, 6 runs (115 atoms): 2,557 to 3,181 s each on 4 vCPUs (AMD EPYC).", "r²SCAN relaxation of the glass in the DFT code, 6 runs (115 atoms): 214 to 681 s each on 16 vCPUs (Intel Xeon).", "levels of the glass in the DFT code, once with HSE06 and twice with dielectric-dependent PBE0, 6 runs (115 atoms): 589 to 1,550 s each on 16 vCPUs (Intel Xeon).", "melt and quench of the insulator on the channel with PET-MAD, 10 runs (303 atoms): 1,294 to 3,641 s each on 16 vCPUs (AMD EPYC).", "r²SCAN relaxation of the stack in the DFT code, 10 runs (393 atoms): 434 to 1,323 s each on 16 vCPUs (Intel Xeon)."]}